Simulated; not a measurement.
{"title": "C₂H₅* + H* → C₂H₆(g), at two top atoms that face each other across a trough (Al–C₂H₅ and Sb–H) on AlSb(110)", "sort": "recombinative desorption", "process": "epitaxy on AlSb from the vapour, or its doping, pretreatment or contamination", "equation": "C₂H₅* + H* → C₂H₆(g)", "surface": "AlSb(110): unreconstructed, and the face of cleavage rather than the usual one of growth. It is clean but for the reacting site. The site is two top atoms that face each other across a trough (Al and Sb), of which the first bears C₂H₅ and the second H. In the equation, * marks a group on the surface.", "series": [{"series": "recombinative desorption, as the crystal changes (reaction: C₂H₅* + H* → C₂H₆(g); face: (110); cover of the other sites: none; site: two top atoms that face each other across a trough)", "what_changes": "the crystal", "here": "AlSb, at two top atoms that face each other across a trough (Al–C₂H₅ and Sb–H)"}, {"series": "recombinative desorption, as the reaction changes (crystal: AlSb; face: (110); cover of the other sites: none; site: two top atoms that face each other across a trough)", "what_changes": "the reaction", "here": "C₂H₅* + H* → C₂H₆(g), at two top atoms that face each other across a trough (Al–C₂H₅ and Sb–H)"}, {"series": "recombinative desorption, as the site changes (reaction: C₂H₅* + H* → C₂H₆(g); crystal: AlSb; face: (110); cover of the other sites: none)", "what_changes": "the site", "here": "at two top atoms that face each other across a trough (Al–C₂H₅ and Sb–H)"}], "method": {"slab": "The slab has 5 atomic layers, and was built at the bulk's r²SCAN+rVV10 lattice constants. Its lowest layer is held, as is the underside's ending of H. The top's reconstruction and cover were chosen, and weren't tested against others. For this record DFT relaxed all but the 24 held atoms of the slab's 80 (Al₃₀Sb₃₀C₂H₁₈), in a periodic cell of 13.06 by 12.32 Å at 90° (1.61 nm²) that is 27.5 Å high.", "dft": "Plane-wave PAW DFT in our DFT code, with a cutoff of 510 eV (around which the plane waves fade out), a 2×2 mesh of k-points shifted from Γ by 0.5 and 0.5 of a step, Gaussian smearing of 0.02 eV and a dipole correction. Each gas is one molecule in a box, at the same cutoff. Structures were converged on r²SCAN+rVV10's own forces, to 0.03 eV/Å unless a doubt says otherwise, by our optimiser, in which a learned potential only chooses the next point. Each energy is then a single point with a search for lower electronic states, magnetic ones included. The values in HSE06-D3(BJ), rev-vdW-DF2, RPBE and ωB97M-V are such single points on r²SCAN+rVV10's structures, and not those methods' own minima or saddles. RPBE has no dispersion term, so can put a state that dispersion binds, as it does a large adsorbed molecule, far too high.", "search": "Paths were searched with the potential PET-MAD (PET-MAD-S 1.6, learned from r²SCAN without spin), with D3(BJ) added. From 1 choice of reacting atoms it relaxed 109 poses with the bonds half made, tried to climb from 15 of them to saddles, and drove the bonds from 10 other starts, and found 9 paths, repeats included. One of the lowest paths was then tried in DFT. Each saddle has a negative curvature in DFT, and was followed down on both sides. A lower path, or another reaction altogether, may exist.", "zero_point_terms": "They are harmonic, from the vibrations of 16 atoms at and around the reacting bonds, with all the others held. Each is for r²SCAN+rVV10's own states, and needn't suit a method whose value is between others.", "warnings": "The optimiser's points go through the program's interface for dynamics, which can warn of a trajectory's energy whenever the search jumps to an unrelated structure. A real change of electronic state at a given structure shows against its single point, and is then listed as a doubt."}, "known_errors": ["This sort of step missed our check against measurements. Against 6 measured barriers to the desorption of H₂ from Si, Ge and diamond, and of HCl and HBr from Ge, with zero-point terms added and the lowest of our mechanisms for each, r²SCAN+rVV10 was off by 0.33 eV on average (15% of their mean size), and too high in 4. On the same structures the error was 0.34 eV (15%) in HSE06-D3(BJ), 0.43 eV (19%) in rev-vdW-DF2, 0.49 eV (21%) in RPBE. Of 8 differences over 0.3 eV between those cases, r²SCAN+rVV10 had the right sign in 8, and was off by 0.63 eV (39%) on average. Most of the references rest on desorption peaks with an assumed prefactor, and are uncertain by about 15%. The largest misses, on diamond, are each for one mechanism. ", "In 94 random steps of this kind, a second search with two to four times the tries found a path more than 0.1 eV lower, or one with no barrier, in 6, where barriers averaged 1.0 eV. Six slower ones hadn't ended, and neither search can find a mechanism that wasn't among its routes.", "On our structures, mostly of non-metals, VASP's single points repeated 133 of r²SCAN+rVV10's barriers to 0.008 eV on average (1% of their mean size), and 159 reaction energies to 0.012 eV (1%). A finer k-mesh moved such values by under 0.01 eV on average (under 1%), and by 0.17 eV at most.", "Energies are electronic ones, extrapolated to no smearing, with no zero-point, thermal or entropy terms and no spin–orbit coupling. They hold for this slab and coverage, and the slab's size wasn't varied for this case."], "reacting_bonds": {"site_and_mechanism": "the two groups join and leave", "bonds_to_form": ["C74–H73"], "bonds_to_break": ["Al8–C74", "Sb10–H73"]}, "outcome": "One saddle was found on the path.", "values": [{"quantity": "barrier", "definition": "The energy of the saddle less that of the surface before the step.", "eV": {"r²SCAN+rVV10": 0.91, "HSE06-D3(BJ)": 0.98, "rev-vdW-DF2": 0.89, "RPBE": 0.99, "ωB97M-V": 1.26}, "agreement": "The slab's 4 methods with dispersion span 0.37 eV, or 41% of r²SCAN+rVV10's value.", "zero_point_term_to_add_eV": {"r²SCAN+rVV10": -0.06}}, {"quantity": "reverse barrier", "definition": "The energy of the saddle less that of the path's end.", "eV": {"r²SCAN+rVV10": 1.71, "HSE06-D3(BJ)": 1.79, "rev-vdW-DF2": 1.68, "RPBE": 1.87, "ωB97M-V": 2.07}, "agreement": "The slab's 4 methods with dispersion span 0.39 eV, or 23% of r²SCAN+rVV10's value.", "zero_point_term_to_add_eV": {"r²SCAN+rVV10": -0.18}}, {"quantity": "reaction energy", "definition": "The energy of the products apart less that of the surface before the step. It's negative where the step releases energy. The surface after is the lowest of 2 relaxed forms.", "eV": {"r²SCAN+rVV10": -0.53, "HSE06-D3(BJ)": -0.46, "rev-vdW-DF2": -0.56, "RPBE": -1.06, "ωB97M-V": -0.46}, "agreement": "The slab's 4 methods with dispersion agree on the sign, and span 0.10 eV, or 19% of r²SCAN+rVV10's value. RPBE, without dispersion, has the same sign as r²SCAN+rVV10.", "zero_point_term_to_add_eV": {"r²SCAN+rVV10": 0.1}}, {"quantity": "reaction energy before anything leaves", "definition": "The energy of the path's end less that of the surface before the step.", "eV": {"r²SCAN+rVV10": -0.79, "HSE06-D3(BJ)": -0.81, "rev-vdW-DF2": -0.79, "RPBE": -0.88, "ωB97M-V": -0.8}, "agreement": "The slab's 4 methods with dispersion agree on the sign, and span 0.02 eV, or 3% of r²SCAN+rVV10's value. RPBE, without dispersion, has the same sign as r²SCAN+rVV10.", "zero_point_term_to_add_eV": {"r²SCAN+rVV10": 0.12}}, {"quantity": "desorption energy of what leaves", "definition": "The energy of the products apart less that of the path's end. It includes the surface's relaxation afterwards, and no barrier to it was searched for.", "eV": {"r²SCAN+rVV10": 0.26, "HSE06-D3(BJ)": 0.35, "rev-vdW-DF2": 0.22, "RPBE": -0.17, "ωB97M-V": 0.34}, "agreement": "The slab's 4 methods with dispersion agree on the sign, and span 0.13 eV, or 50% of r²SCAN+rVV10's value. RPBE, without dispersion, has the opposite sign to r²SCAN+rVV10.", "zero_point_term_to_add_eV": {"r²SCAN+rVV10": -0.02}}], "rate_constants": {"about": "log₁₀ of rates in s⁻¹ over one saddle at one site, by harmonic transition-state theory. Each takes its method's energies, and r²SCAN+rVV10's quantum vibrations of the atoms that the zero-point terms cover, with those under 50 cm⁻¹ raised to that. The spread is that of the methods with dispersion. It isn't the whole error, since tunnelling, other paths, anharmonic motion and the other atoms' entropy are left out. None is given where a barrier is too low for the theory, or from a molecule that the method binds by under 3kT. They haven't been checked against measurements, and aren't rates of growth or etching.", "tables": [{"of": "From the surface before the step over the saddle.", "rates": [{"celsius": 400, "log10_per_second": {"r²SCAN+rVV10": 6.1, "HSE06-D3(BJ)": 5.6, "rev-vdW-DF2": 6.2, "RPBE": 5.5, "ωB97M-V": 3.4}, "spread_in_decades": 2.8}, {"celsius": 550, "log10_per_second": {"r²SCAN+rVV10": 7.3, "HSE06-D3(BJ)": 6.8, "rev-vdW-DF2": 7.4, "RPBE": 6.8, "ωB97M-V": 5.1}, "spread_in_decades": 2.3}, {"celsius": 700, "log10_per_second": {"r²SCAN+rVV10": 8.1, "HSE06-D3(BJ)": 7.7, "rev-vdW-DF2": 8.2, "RPBE": 7.7, "ωB97M-V": 6.3}, "spread_in_decades": 1.9}]}, {"of": "Backwards from the path's end over the saddle. The molecule can desorb instead, so this doesn't rank gases by how readily they react.", "rates": [{"celsius": 400, "log10_per_second": {"r²SCAN+rVV10": -0.1, "HSE06-D3(BJ)": -0.7, "rev-vdW-DF2": 0.1, "RPBE": null, "ωB97M-V": -2.8}, "spread_in_decades": 2.9}, {"celsius": 550, "log10_per_second": {"r²SCAN+rVV10": 2.0, "HSE06-D3(BJ)": 1.5, "rev-vdW-DF2": null, "RPBE": null, "ωB97M-V": -0.2}}, {"celsius": 700, "log10_per_second": {"r²SCAN+rVV10": null, "HSE06-D3(BJ)": 3.1, "rev-vdW-DF2": null, "RPBE": null, "ωB97M-V": 1.7}}]}]}, "states": {"about": "All of these are r²SCAN+rVV10's, unless a key names another method. An atom's number is its place in the cell, and a bonded neighbour is any atom within about 1.3 times the sum of the covalent radii, which at a saddle can be a mere contact. Energies count from the surface before the step, with any arriving gas far away. An imaginary wavenumber is from DFT's curvature along a direction that the optimiser's model gave, so its size is a lower limit. A slab's gap and edges are those of the whole thin slab at its k-points, surface states and underside included, so they aren't the material's own. Those points omit Γ, so they can overstate even the slab's gap, and serve only to compare states. Where a molecule has no bound empty level, its LUMO is a state of its box. The dipole is the whole cell's, and is positive where its positive end is on top.", "in_order": [{"state": "the surface before the step", "is": "a minimum", "energy_eV": 0.0, "lengths_Å": {"C74–H73": 3.42, "Al8–C74": 1.98, "Sb10–H73": 1.7}, "bonded_neighbours_Å": {"Al8": "C74 1.98, Sb20 2.71, Sb5 2.72, Sb4 2.72", "Sb10": "H73 1.70, Al1 2.68, Al2 2.68, Al22 2.73", "H73": "Sb10 1.70", "C74": "H79 1.10, H80 1.10, C75 1.53, Al8 1.98"}, "bader_charges_e": {"Al8": 1.98, "Sb10": -0.99, "H73": -0.25, "C74": -0.67}, "gap_eV": {"r²SCAN+rVV10": 1.37, "HSE06-D3(BJ)": 1.71}, "band_edges_from_the_vacuum_eV": {"r²SCAN+rVV10": {"highest_filled": -5.22, "lowest_empty": -3.85}, "HSE06-D3(BJ)": {"highest_filled": -5.4, "lowest_empty": -3.69}}, "dipole_e_Å": 0.16}, {"state": "the path's start", "is": "a minimum", "energy_eV": 0.0, "lengths_Å": {"C74–H73": 3.4, "Al8–C74": 1.98, "Sb10–H73": 1.7}}, {"state": "the saddle", "is": "a saddle", "energy_eV": 0.91, "lengths_Å": {"C74–H73": 1.57, "Al8–C74": 2.12, "Sb10–H73": 1.98}, "angles_deg": {"Al8–C74–H73": 133, "Sb10–H73–C74": 163}, "imaginary_wavenumber_per_cm": 1111, "bonded_neighbours_Å": {"Al8": "C74 2.12, Sb20 2.69, Sb4 2.70, Sb5 2.72", "Sb10": "H73 1.98, Al2 2.65, Al1 2.68, Al22 2.73", "H73": "Sb10 1.98", "C74": "H79 1.09, H80 1.09, C75 1.51, Al8 2.12"}, "bader_charges_e": {"Al8": 1.88, "Sb10": -1.4, "H73": 0.07, "C74": -0.65}, "gap_eV": {"r²SCAN+rVV10": 1.41, "HSE06-D3(BJ)": 1.74}, "dipole_e_Å": 0.32}, {"state": "the path's end", "is": "a minimum", "energy_eV": -0.79, "lengths_Å": {"C74–H73": 1.09, "Al8–C74": 3.08, "Sb10–H73": 3.69}, "bonded_neighbours_Å": {"Al8": "Sb20 2.63, Sb4 2.65, Sb5 2.65", "Sb10": "Al1 2.64, Al2 2.64, Al22 2.69", "H73": "C74 1.09", "C74": "H73 1.09, H80 1.10, H79 1.10, C75 1.52"}, "bader_charges_e": {"Al8": 1.69, "Sb10": -1.59, "H73": 0.01, "C74": 0.01}, "gap_eV": {"r²SCAN+rVV10": 1.46, "HSE06-D3(BJ)": 1.78}, "dipole_e_Å": 0.28}, {"state": "the surface after the step", "is": "a minimum", "bonded_neighbours_Å": {"Al8": "Sb20 2.63, Sb4 2.64, Sb5 2.64", "Sb10": "Al1 2.64, Al2 2.64, Al22 2.68"}, "bader_charges_e": {"Al8": 1.65, "Sb10": -1.59}, "gap_eV": {"r²SCAN+rVV10": 1.43, "HSE06-D3(BJ)": 1.76}, "band_edges_from_the_vacuum_eV": {"r²SCAN+rVV10": {"highest_filled": -5.35, "lowest_empty": -3.91}, "HSE06-D3(BJ)": {"highest_filled": -5.51, "lowest_empty": -3.75}}, "dipole_e_Å": 0.15}, {"state": "the leaving gas", "is": "a molecule of C₂H₆", "lengths_Å": {"C74–H73": 1.09}, "bonded_neighbours_Å": {"H73": "C74 1.09", "C74": "H73 1.09, H80 1.09, H79 1.09, C75 1.52"}, "bader_charges_e": {"H73": -0.02, "C74": 0.06}, "homo_lumo_gap_eV": {"r²SCAN+rVV10": 8.37, "HSE06-D3(BJ)": 8.78}}]}, "structures": {"about": "Positions in Å of the reacting groups and the atoms that hold them, with the vacuum along +z. The slab is periodic in its plane, so two bonded atoms may be printed a cell apart. The minima and saddles are r²SCAN+rVV10's.", "the path's start": "Al1 -0.23 11.91 15.56; Al2 4.62 11.91 15.57; Sb4 2.20 4.31 16.40; Sb5 6.49 4.31 16.38; Al8 4.34 5.97 16.22; Sb10 2.19 10.82 15.90; Sb20 4.38 7.53 14.00; Al22 2.23 9.05 13.82; H73 2.18 9.79 17.25; C74 4.27 7.17 17.79; C75 4.36 6.45 19.14; H76 4.28 7.15 19.98; H77 3.55 5.72 19.26; H78 5.30 5.91 19.25; H79 5.08 7.91 17.71; H80 3.34 7.74 17.72", "the saddle": "Al1 -0.07 11.77 15.61; Al2 4.52 11.85 15.55; Sb4 2.17 4.28 16.37; Sb5 6.44 4.44 16.44; Al8 4.24 5.99 16.05; Sb10 2.27 10.61 16.18; Sb20 4.37 7.56 13.87; Al22 2.24 9.15 13.88; H73 2.94 8.96 17.05; C74 3.66 7.59 17.31; C75 3.58 7.38 18.81; H76 3.11 8.22 19.33; H77 3.01 6.48 19.04; H78 4.58 7.25 19.23; H79 4.44 8.26 16.92; H80 2.74 7.47 16.73", "the path's end": "Al1 0.00 11.77 15.58; Al2 4.36 11.78 15.58; Sb4 2.18 4.32 16.36; Sb5 6.54 4.32 16.36; Al8 4.36 5.65 15.65; Sb10 2.18 10.51 16.36; Sb20 4.36 7.64 13.92; Al22 2.18 9.20 14.02; H73 4.36 8.44 18.51; C74 4.34 7.40 18.18; C75 4.37 6.43 19.35; H76 3.50 6.57 20.00; H77 4.35 5.39 19.01; H78 5.27 6.56 19.96; H79 5.22 7.28 17.54; H80 3.43 7.28 17.58"}, "run_times": ["relaxations with the learned potential PET-MAD and D3(BJ) (80 atoms): 42 s on 8 vCPUs (AMD EPYC).", "search for the step's paths with the learned potential PET-MAD and D3(BJ) (80 atoms): 1,382 s on 16 vCPUs (Intel Xeon).", "r²SCAN+rVV10 relaxation in our DFT code, with the learned potential PET-MAD choosing the steps, 3 runs (72 to 80 atoms): 74 to 102 s each on 16 vCPUs (AMD EPYC, Intel Xeon).", "r²SCAN+rVV10 single point in our DFT code, with a search for lower electronic states, 7 runs (72 to 80 atoms): 96 to 278 s each on 16 vCPUs (AMD EPYC, Intel Xeon, Intel Xeon 6975P-C).", "r²SCAN+rVV10 search for saddles and their ends in our DFT code, with the learned potential PET-MAD choosing the steps (80 atoms): 761 s on 16 vCPUs (AMD EPYC).", "r²SCAN+rVV10 relaxation of a molecule in our DFT code, with the learned potential PET-MAD choosing the steps (8 atoms): 21 s on 8 vCPUs (AMD EPYC).", "r²SCAN+rVV10 single point of a molecule in our DFT code, with a search for lower electronic states (8 atoms): 19 s on 8 vCPUs (AMD EPYC).", "rev-vdW-DF2 single point of a molecule in our DFT code, with a search for lower electronic states (8 atoms): 50 s on 8 vCPUs (Intel Xeon).", "RPBE single point of a molecule in our DFT code, with a search for lower electronic states (8 atoms): 26 s on 8 vCPUs (Intel Xeon).", "HSE06-D3(BJ) single point of a molecule in our DFT code, with a search for lower electronic states (8 atoms): 62 s on 8 vCPUs (Intel Xeon).", "ωB97M-V single point of a molecule in our DFT code, with a search for lower electronic states (8 atoms): 107 s on 8 vCPUs (Intel Xeon).", "rev-vdW-DF2 single point in our DFT code, with a search for lower electronic states (80 atoms): 439 s on 16 vCPUs (Intel Xeon).", "RPBE single point in our DFT code, with a search for lower electronic states (80 atoms): 57 s on 16 vCPUs (AMD EPYC).", "HSE06-D3(BJ) single point in our DFT code, with a search for lower electronic states (80 atoms): 23 s on one H100.", "ωB97M-V single point in our DFT code, with a search for lower electronic states (80 atoms): 71 s on one H100.", "rev-vdW-DF2 single points on 3 structures in our DFT code, with a search for lower electronic states (80 atoms): 458 s on 16 vCPUs (Intel Xeon).", "RPBE single points on 3 structures in our DFT code, with a search for lower electronic states (80 atoms): 156 s on 16 vCPUs (AMD EPYC).", "HSE06-D3(BJ) single points on 3 structures in our DFT code, with a search for lower electronic states (80 atoms): 66 s on one H100.", "ωB97M-V single points on 3 structures in our DFT code, with a search for lower electronic states (80 atoms): 198 s on one H100.", "r²SCAN+rVV10 force constants by finite differences in our DFT code, 4 runs (72 to 80 atoms): 930 to 3,220 s each on 16 vCPUs (AMD EPYC, Intel Xeon).", "r²SCAN+rVV10 force constants by finite differences in our DFT code (8 atoms): 336 s on 8 vCPUs (Intel Xeon)."]}